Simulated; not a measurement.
{"formula": "Mn2(SO4)3", "space_group": "C2/c", "property": "electric field gradients and quadrupole couplings", "method": {"name": "r²SCAN+U (U = 1.7 eV on Mn)", "program": "dft", "known_error": "In our tests on 74 crystals, none a known magnet or with a U, 83 quadrupole couplings lay typically 10% from the measured ones, but small ones can be far off, and in four salts with nearly degenerate d orbitals Fe's Mössbauer splittings were mostly 1.6 to 3 times too large."}, "notes": ["The gradients are for atoms at rest. Vzz is the tensor's principal value of largest size. A coupling is the size of eQVzz/h, for the isotope's tabulated quadrupole moment Q (Stone, IAEA, INDC(NDS)-0833, 2021). A site's number counts its element's sites in the structure's order.", "The gradients are those of the magnetic state, whose order, uneven filling of the orbitals or slight distortion can give a site a gradient or an asymmetry that the structure's symmetry forbids. Where it makes a site's atoms differ, the largest is given. An NQR line leaves out the hyperfine field of that order, which would split it.", "The remaining notes are on the crystal's structure and ground state.", "In our tests on oxides, the gap in r²SCAN with a U missed measured ones by 0.5 eV on average, and was about as often too wide as too narrow.", "r²SCAN+U can choose the wrong magnetic order, or give one to a crystal that really has none."], "caution": "Some of these results are doubtful; see the notes after them.", "structure": {"cell": {"a": 13.096, "b": 8.309, "c": 9.036, "beta": 120.29}, "sites": [["Mn", "8f", 0.1183, 0.2501, 0.0384], ["S", "4e", 0, 0.0288, 0.25], ["S", "8f", 0.1454, 0.3934, 0.6616], ["O", "8f", 0.0201, 0.3671, 0.6191], ["O", "8f", 0.0571, 0.1247, 0.1779], ["O", "8f", 0.0937, 0.0747, 0.8851], ["O", "8f", 0.1688, 0.4291, 0.1916], ["O", "8f", 0.1712, 0.328, 0.5391], ["O", "8f", 0.2175, 0.3245, 0.8399]], "relaxed_in": "r²SCAN+U (U = 1.7 eV on Mn)", "starting_structure": "a calculated one from the Materials Project"}, "values": {"sites": {"Mn": {"Vzz_1e21_V_per_m2": 1.41, "asymmetry": 0.85, "Vzz_axis": "at 31° to its shortest bond (to O)", "isotope": "55Mn", "quadrupole_coupling_size_MHz": 11.3, "highest_NQR_line_MHz": 3.06}, "S1": {"Vzz_1e21_V_per_m2": 2.13, "asymmetry": 0.76, "isotope": "33S", "quadrupole_coupling_size_MHz": 3.58, "highest_NQR_line_MHz": 1.95}, "S2": {"Vzz_1e21_V_per_m2": -4.35, "asymmetry": 0.17, "isotope": "33S", "quadrupole_coupling_size_MHz": 7.31, "highest_NQR_line_MHz": 3.67}, "O1": {"Vzz_1e21_V_per_m2": 14.9, "asymmetry": 0.23, "isotope": "17O", "quadrupole_coupling_size_MHz": 9.22, "highest_NQR_line_MHz": 2.74}, "O2": {"Vzz_1e21_V_per_m2": 14.7, "asymmetry": 0.06, "isotope": "17O", "quadrupole_coupling_size_MHz": 9.1, "highest_NQR_line_MHz": 2.73}, "O3": {"Vzz_1e21_V_per_m2": 14.9, "asymmetry": 0.25, "isotope": "17O", "quadrupole_coupling_size_MHz": 9.21, "highest_NQR_line_MHz": 2.73}, "O4": {"Vzz_1e21_V_per_m2": 14.2, "asymmetry": 0.36, "isotope": "17O", "quadrupole_coupling_size_MHz": 8.82, "highest_NQR_line_MHz": 2.58}, "O5": {"Vzz_1e21_V_per_m2": 11.4, "asymmetry": 0.09, "isotope": "17O", "quadrupole_coupling_size_MHz": 7.07, "highest_NQR_line_MHz": 2.12}, "O6": {"Vzz_1e21_V_per_m2": 14.1, "asymmetry": 0.55, "isotope": "17O", "quadrupole_coupling_size_MHz": 8.7, "highest_NQR_line_MHz": 2.48}}}, "ground_state": {"method": "r²SCAN+U", "program": "dft", "energy_above_hull_meV_per_atom": 42, "magnetic_order": "ferromagnetic"}, "notes_on_the_results": {"notes": ["By Löwdin's projections, Mn's d orbitals hold 4.94 electrons, and dxy + dx²−y² − (dxz + dyz)/2 − dz² is +0.18, with z along the axis of Vzz. These counts move charge from anions to cations, so they compare only between sites with like neighbours, and to about 0.03 electron. A positive imbalance makes Vzz more positive, but uneven p orbitals, which aren't counted, often outweigh it.", "Where the asymmetry is near 1, Vzz's sign and axis say little.", "The remaining notes are on the crystal's structure and ground state.", "The crystal lies 42 meV per atom above another structure of this formula, one from the Materials Project in space group P2_1/c.", "The gap depends on the magnetic order: on the k-points of the final runs in r²SCAN+U, an order with opposed spins at +3.0 meV per Mn has a gap about 0.4 eV wider than the given order's.", "The electrons with a U may settle in several states, and this is the lowest that a search found in this cell."]}, "run_times": {"this_property": ["r²SCAN+U single point with electric field gradients (34 atoms, 96 k-points, spin-polarised): 38 s on 16 vCPUs (AMD EPYC).", "r²SCAN+U single point (34 atoms, 96 k-points, spin-polarised): 69 s on 16 vCPUs (AMD EPYC).", "Together these used 29 vCPU-minutes."]}}